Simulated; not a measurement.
{"material": "amorphous Ge₁O₁.₇₁N₀.₁₉ on GaN", "family": "amorphous insulators on GaN and silicon carbide", "design": {"channel": "GaN", "host": "Ge", "guest": null, "share": 0.5, "nitrogen": 0.1}, "what": "one periodic stack of amorphous Ge₁O₁.₇₁N₀.₁₉ and GaN(0001), with two interfaces", "formula": "Ga120Ge42H18N128O81", "method": "Quenched from the melt with the learned potential PET-MAD, and partly relaxed in r²SCAN with the channel's inner planes held. The barriers use this stack's line-up, HSE06 edges for the channel, and dielectric-dependent PBE0 edges for the vibrating glass. The channel is two mirrored halves, whose backs are capped with hydrogen and face each other across a gap.", "check_against_measurements": {"summary": "Barriers for holes were compared with 18 photoemission values from three groups, mostly of simple oxides on GaN. A change of insulator within one group's values was 0.63 eV off, against 1.03 eV for predicting no change, but among the metal oxides alone it was hardly better than predicting no change. Barriers for electrons failed the same check (1.6 eV off, no better than no change), and oxynitrides, the interface's own dipole and the other properties are unchecked.", "properties": {"barrier for holes": {"bar": "missed, with an error in a change of 0.63 eV, where 0.5 was allowed and predicting no change gives 1.03", "least_change_taken_as_resolved": "0.65 eV"}}, "failed": {"barrier for electrons": "an error in a change of 1.63 eV, against a bar of 0.50 and 1.60 for predicting no change"}}, "known_limit": "Against 12 measured cases on GaN and SiC, ten of this method's conduction edges were within about 0.8 eV, as often high as low. MgO's was about 3 eV too low, and that of an oxide of Al and Ti 1.5 eV too high. So a change in the barrier for electrons between insulators was no better than predicting none.", "caveats": ["By our own rule, a cell is partly crystallised if its cations' strongest Bragg peak is over half a perfect crystal's. Glassy ones have 0.15 to 0.4 of it, and some lie between.", "The hybrid's gaps of these glasses can miss those of real films by about 2 eV either way. Silica's is 9.9 eV against a measured 8.9 (Afanas'ev and Stesmans, 2000), and MgO's barriers on GaN are 2.3 eV for holes and 0.1 for electrons, against a measured 1.2 and 2.8 (Supardan and colleagues, 2019)."], "quench_ps": 14.1, "partly_crystallised": false, "strongest_bragg_peak_of_the_cations": 0.188, "barriers_ev": {"electrons": 1.083, "holes": 1.605}, "r2scan_gap_at_one_k_point_ev": 1.294, "largest_force_left_ev_angstrom": 0.094, "structure_from_learned_potential": {"lattice_angstrom": [[9.567, 5.524, 0.0], [-9.567, 5.524, 0.0], [0.0, 0.0, 48.578]], "sites_fractional": [["Ga", 0.0095, 0.5034, 0.5784], ["Ga", 0.1708, 0.8364, 0.5784], ["Ga", 0.9993, 0.0031, 0.5758], ["Ga", 0.1735, 0.334, 0.5777], ["Ga", 0.34, 0.6692, 0.5743], ["Ga", 0.3313, 0.1624, 0.5784], ["Ga", 0.5112, 0.4987, 0.5797], ["Ga", 0.6675, 0.836, 0.5761], ["Ga", 0.5006, 0.0028, 0.5762], ["Ga", 0.6691, 0.3311, 0.5809], ["Ga", 0.8328, 0.6666, 0.5725], ["Ga", 0.8354, 0.1671, 0.5774], ["N", 0.1715, 0.6702, 0.5641], ["N", 0.3334, 0.9998, 0.5634], ["N", 0.1677, 0.1675, 0.5638], ["N", 0.3443, 0.5013, 0.5644], ["N", 0.5027, 0.8367, 0.5631], ["N", 0.5028, 0.3299, 0.5658], ["N", 0.668, 0.6686, 0.5635], ["N", 0.832, 0.0021, 0.5631], ["N", 0.6717, 0.1707, 0.5646], ["N", 0.8379, 0.5005, 0.5659], ["N", 0.0005, 0.8341, 0.5644], ["N", 0.0031, 0.3334, 0.565], ["Ga", 0.1669, 0.6675, 0.5241], ["Ga", 0.3332, 0.0002, 0.524], ["Ga", 0.1676, 0.1675, 0.5241], ["Ga", 0.3352, 0.4995, 0.5243], ["Ga", 0.5004, 0.8343, 0.5234], ["Ga", 0.5003, 0.3325, 0.5252], ["Ga", 0.6652, 0.6664, 0.5234], ["Ga", 0.833, 0.0007, 0.5235], ["Ga", 0.6676, 0.1677, 0.5245], ["Ga", 0.8335, 0.4981, 0.5244], ["Ga", 0.0014, 0.8344, 0.5237], ["Ga", 0.0005, 0.3329, 0.5246], ["N", 0.0, 0.5, 0.5109], ["N", 0.1667, 0.8333, 0.5109], ["N", 0.0, 0.0, 0.5109], ["N", 0.1667, 0.3333, 0.5109], ["N", 0.3333, 0.6667, 0.5109], ["N", 0.3333, 0.1667, 0.5109], ["N", 0.5, 0.5, 0.5109], ["N", 0.6667, 0.8333, 0.5109], ["N", 0.5, 0.0, 0.5109], ["N", 0.6667, 0.3333, 0.5109], ["N", 0.8333, 0.6667, 0.5109], ["N", 0.8333, 0.1667, 0.5109], ["Ga", 0.0, 0.5, 0.4707], ["Ga", 0.1667, 0.8333, 0.4707], ["Ga", 0.0, 0.0, 0.4707], ["Ga", 0.1667, 0.3333, 0.4707], ["Ga", 0.3333, 0.6667, 0.4707], ["Ga", 0.3333, 0.1667, 0.4707], ["Ga", 0.5, 0.5, 0.4707], ["Ga", 0.6667, 0.8333, 0.4707], ["Ga", 0.5, 0.0, 0.4707], ["Ga", 0.6667, 0.3333, 0.4707], ["Ga", 0.8333, 0.6667, 0.4707], ["Ga", 0.8333, 0.1667, 0.4707], ["N", 0.1667, 0.6667, 0.4575], ["N", 0.3333, 1.0, 0.4575], ["N", 0.1667, 0.1667, 0.4575], ["N", 0.3333, 0.5, 0.4575], ["N", 0.5, 0.8333, 0.4575], ["N", 0.5, 0.3333, 0.4575], ["N", 0.6667, 0.6667, 0.4575], ["N", 0.8333, 1.0, 0.4575], ["N", 0.6667, 0.1667, 0.4575], ["N", 0.8333, 0.5, 0.4575], ["N", 0.0, 0.8333, 0.4575], ["N", 1.0, 0.3333, 0.4575], ["Ga", 0.1667, 0.6667, 0.4172], ["Ga", 0.3333, 1.0, 0.4172], ["Ga", 0.1667, 0.1667, 0.4172], ["Ga", 0.3333, 0.5, 0.4172], ["Ga", 0.5, 0.8333, 0.4172], ["Ga", 0.5, 0.3333, 0.4172], ["Ga", 0.6667, 0.6667, 0.4172], ["Ga", 0.8333, 1.0, 0.4172], ["Ga", 0.6667, 0.1667, 0.4172], ["Ga", 0.8333, 0.5, 0.4172], ["Ga", 0.0, 0.8333, 0.4172], ["Ga", 1.0, 0.3333, 0.4172], ["N", 0.0, 0.5, 0.404], ["N", 0.1667, 0.8333, 0.404], ["N", 0.0, 0.0, 0.404], ["N", 0.1667, 0.3333, 0.404], ["N", 0.3333, 0.6667, 0.404], ["N", 0.3333, 0.1667, 0.404], ["N", 0.5, 0.5, 0.404], ["N", 0.6667, 0.8333, 0.404], ["N", 0.5, 0.0, 0.404], ["N", 0.6667, 0.3333, 0.404], ["N", 0.8333, 0.6667, 0.404], ["N", 0.8333, 0.1667, 0.404], ["Ga", 0.0, 0.5, 0.3637], ["Ga", 0.1667, 0.8333, 0.3637], ["Ga", 0.0, 0.0, 0.3637], ["Ga", 0.1667, 0.3333, 0.3637], ["Ga", 0.3333, 0.6667, 0.3637], ["Ga", 0.3333, 0.1667, 0.3637], ["Ga", 0.5, 0.5, 0.3637], ["Ga", 0.6667, 0.8333, 0.3637], ["Ga", 0.5, 0.0, 0.3637], ["Ga", 0.6667, 0.3333, 0.3637], ["Ga", 0.8333, 0.6667, 0.3637], ["Ga", 0.8333, 0.1667, 0.3637], ["N", 0.1667, 0.6667, 0.3505], ["N", 0.3333, 1.0, 0.3505], ["N", 0.1667, 0.1667, 0.3505], ["N", 0.3333, 0.5, 0.3505], ["N", 0.5, 0.8333, 0.3505], ["N", 0.5, 0.3333, 0.3505], ["N", 0.6667, 0.6667, 0.3505], ["N", 0.8333, 1.0, 0.3505], ["N", 0.6667, 0.1667, 0.3505], ["N", 0.8333, 0.5, 0.3505], ["N", 0.0, 0.8333, 0.3505], ["N", 1.0, 0.3333, 0.3505], ["H", 0.3333, 1.0, 0.3296], ["H", 0.1667, 0.1667, 0.3296], ["H", 0.3333, 0.5, 0.3296], ["H", 0.5, 0.8333, 0.3296], ["H", 0.6667, 0.6667, 0.3296], ["H", 0.6667, 0.1667, 0.3296], ["H", 0.8333, 0.5, 0.3296], ["H", 0.0, 0.8333, 0.3296], ["H", 1.0, 0.3333, 0.3296], ["Ga", 0.9989, 0.5004, 0.0005], ["Ga", 0.1643, 0.8414, 0.996], ["Ga", 0.0118, 0.0014, 0.0002], ["Ga", 0.1682, 0.339, 0.9994], ["Ga", 0.338, 0.6759, 0.0001], ["Ga", 0.3346, 0.1803, 0.9997], ["Ga", 0.5067, 0.5053, 0.998], ["Ga", 0.6743, 0.8372, 0.0023], ["Ga", 0.5051, 0.0041, 0.001], ["Ga", 0.669, 0.3363, 0.0013], ["Ga", 0.8327, 0.6681, 0.0004], ["Ga", 0.8355, 0.17, 0.0005], ["N", 0.169, 0.6741, 0.0113], ["N", 0.3341, 0.0053, 0.0099], ["N", 0.1668, 0.1743, 0.0144], ["N", 0.3382, 0.5072, 0.0112], ["N", 0.5046, 0.838, 0.014], ["N", 0.5037, 0.3398, 0.0135], ["N", 0.6699, 0.6699, 0.0143], ["N", 0.8446, 0.0071, 0.0126], ["N", 0.6699, 0.1683, 0.0141], ["N", 0.8335, 0.5025, 0.014], ["N", 0.0019, 0.8319, 0.0138], ["N", 0.9995, 0.3359, 0.0138], ["Ga", 0.1668, 0.6682, 0.0525], ["Ga", 0.3324, 0.0003, 0.0523], ["Ga", 0.1663, 0.1678, 0.0537], ["Ga", 0.3345, 0.5007, 0.0525], ["Ga", 0.5005, 0.8337, 0.0539], ["Ga", 0.5005, 0.3347, 0.0532], ["Ga", 0.6671, 0.6662, 0.0537], ["Ga", 0.8359, 0.0016, 0.0532], ["Ga", 0.6675, 0.1672, 0.0539], ["Ga", 0.8333, 0.5005, 0.0536], ["Ga", 0.0005, 0.8328, 0.0534], ["Ga", 0.0, 0.3336, 0.0535], ["N", 0.0, 0.5, 0.0666], ["N", 0.1667, 0.8333, 0.0666], ["N", 0.0, 0.0, 0.0666], ["N", 0.1667, 0.3333, 0.0666], ["N", 0.3333, 0.6667, 0.0666], ["N", 0.3333, 0.1667, 0.0666], ["N", 0.5, 0.5, 0.0666], ["N", 0.6667, 0.8333, 0.0666], ["N", 0.5, 0.0, 0.0666], ["N", 0.6667, 0.3333, 0.0666], ["N", 0.8333, 0.6667, 0.0666], ["N", 0.8333, 0.1667, 0.0666], ["Ga", 0.0, 0.5, 0.1069], ["Ga", 0.1667, 0.8333, 0.1069], ["Ga", 0.0, 0.0, 0.1069], ["Ga", 0.1667, 0.3333, 0.1069], ["Ga", 0.3333, 0.6667, 0.1069], ["Ga", 0.3333, 0.1667, 0.1069], ["Ga", 0.5, 0.5, 0.1069], ["Ga", 0.6667, 0.8333, 0.1069], ["Ga", 0.5, 0.0, 0.1069], ["Ga", 0.6667, 0.3333, 0.1069], ["Ga", 0.8333, 0.6667, 0.1069], ["Ga", 0.8333, 0.1667, 0.1069], ["N", 0.1667, 0.6667, 0.1201], ["N", 0.3333, 1.0, 0.1201], ["N", 0.1667, 0.1667, 0.1201], ["N", 0.3333, 0.5, 0.1201], ["N", 0.5, 0.8333, 0.1201], ["N", 0.5, 0.3333, 0.1201], ["N", 0.6667, 0.6667, 0.1201], ["N", 0.8333, 1.0, 0.1201], ["N", 0.6667, 0.1667, 0.1201], ["N", 0.8333, 0.5, 0.1201], ["N", 0.0, 0.8333, 0.1201], ["N", 1.0, 0.3333, 0.1201], ["Ga", 0.1667, 0.6667, 0.1604], ["Ga", 0.3333, 1.0, 0.1604], ["Ga", 0.1667, 0.1667, 0.1604], ["Ga", 0.3333, 0.5, 0.1604], ["Ga", 0.5, 0.8333, 0.1604], ["Ga", 0.5, 0.3333, 0.1604], ["Ga", 0.6667, 0.6667, 0.1604], ["Ga", 0.8333, 1.0, 0.1604], ["Ga", 0.6667, 0.1667, 0.1604], ["Ga", 0.8333, 0.5, 0.1604], ["Ga", 0.0, 0.8333, 0.1604], ["Ga", 1.0, 0.3333, 0.1604], ["N", 0.0, 0.5, 0.1736], ["N", 0.1667, 0.8333, 0.1736], ["N", 0.0, 0.0, 0.1736], ["N", 0.1667, 0.3333, 0.1736], ["N", 0.3333, 0.6667, 0.1736], ["N", 0.3333, 0.1667, 0.1736], ["N", 0.5, 0.5, 0.1736], ["N", 0.6667, 0.8333, 0.1736], ["N", 0.5, 0.0, 0.1736], ["N", 0.6667, 0.3333, 0.1736], ["N", 0.8333, 0.6667, 0.1736], ["N", 0.8333, 0.1667, 0.1736], ["Ga", 0.0, 0.5, 0.2139], ["Ga", 0.1667, 0.8333, 0.2139], ["Ga", 0.0, 0.0, 0.2139], ["Ga", 0.1667, 0.3333, 0.2139], ["Ga", 0.3333, 0.6667, 0.2139], ["Ga", 0.3333, 0.1667, 0.2139], ["Ga", 0.5, 0.5, 0.2139], ["Ga", 0.6667, 0.8333, 0.2139], ["Ga", 0.5, 0.0, 0.2139], ["Ga", 0.6667, 0.3333, 0.2139], ["Ga", 0.8333, 0.6667, 0.2139], ["Ga", 0.8333, 0.1667, 0.2139], ["N", 0.1667, 0.6667, 0.227], ["N", 0.3333, 1.0, 0.227], ["N", 0.1667, 0.1667, 0.227], ["N", 0.3333, 0.5, 0.227], ["N", 0.5, 0.8333, 0.227], ["N", 0.5, 0.3333, 0.227], ["N", 0.6667, 0.6667, 0.227], ["N", 0.8333, 1.0, 0.227], ["N", 0.6667, 0.1667, 0.227], ["N", 0.8333, 0.5, 0.227], ["N", 0.0, 0.8333, 0.227], ["N", 1.0, 0.3333, 0.227], ["H", 0.3333, 1.0, 0.248], ["H", 0.1667, 0.1667, 0.248], ["H", 0.3333, 0.5, 0.248], ["H", 0.5, 0.8333, 0.248], ["H", 0.6667, 0.6667, 0.248], ["H", 0.6667, 0.1667, 0.248], ["H", 0.8333, 0.5, 0.248], ["H", 0.0, 0.8333, 0.248], ["H", 1.0, 0.3333, 0.248], ["O", 0.9365, 0.2861, 0.8323], ["Ge", 0.8286, 0.5812, 0.6967], ["Ge", 0.2141, 0.9949, 0.6353], ["O", 0.3575, 0.6621, 0.6135], ["Ge", 0.3677, 0.5783, 0.6834], ["Ge", 0.9626, 0.6305, 0.9478], ["O", 0.495, 0.621, 0.6572], ["N", 0.5377, 0.1918, 0.8172], ["O", 0.4647, 0.8442, 0.657], ["Ge", 0.5639, 0.8505, 0.9456], ["Ge", 0.4634, 0.345, 0.6979], ["O", 0.1739, 0.6999, 0.7273], ["O", 0.9494, 0.3232, 0.9125], ["O", 0.1017, 0.473, 0.7642], ["O", 0.5836, 0.1973, 0.9154], ["O", 0.3935, 0.7023, 0.7584], ["O", 0.0497, 0.2327, 0.6657], ["O", 0.9739, 0.0115, 0.6125], ["O", 0.6565, 0.3108, 0.9642], ["Ge", 0.6566, 0.1761, 0.9463], ["Ge", 0.6735, 0.7361, 0.8746], ["O", 0.9046, 0.1962, 0.7759], ["Ge", 0.1368, 0.0968, 0.7315], ["Ge", 0.1148, 0.1257, 0.6757], ["O", 0.0489, 0.1456, 0.9317], ["O", 0.0279, 0.8407, 0.8299], ["N", 0.4109, 0.4791, 0.7081], ["O", 0.9249, 0.5399, 0.8172], ["Ge", 0.5684, 0.0715, 0.7977], ["O", 0.6491, 0.5085, 0.7078], ["Ge", 0.9486, 0.7013, 0.8057], ["O", 0.4166, 0.9594, 0.7286], ["O", 0.6431, 0.9805, 0.9185], ["N", 0.9026, 0.5606, 0.7301], ["Ge", 0.0007, 0.2685, 0.9419], ["N", 0.9306, 0.7683, 0.7014], ["Ge", 0.7371, 0.7514, 0.7738], ["O", 0.839, 0.8743, 0.8661], ["O", 0.4633, 0.4068, 0.9136], ["O", 0.3782, 0.754, 0.9625], ["Ge", 0.042, 0.3769, 0.6781], ["O", 0.3036, 0.1461, 0.6149], ["O", 0.4584, 0.2379, 0.8717], ["O", 0.2859, 0.1109, 0.9182], ["Ge", 0.1981, 0.5104, 0.6276], ["O", 0.5451, 0.0378, 0.8647], ["O", 0.781, 0.6819, 0.8015], ["Ge", 0.4787, 0.7683, 0.7896], ["O", 0.0354, 0.3902, 0.7134], ["O", 0.7874, 0.5483, 0.6611], ["N", 0.0797, 0.9786, 0.6579], ["O", 0.9901, 0.0479, 0.7075], ["O", 0.2541, 0.1969, 0.702], ["O", 0.3936, 0.1818, 0.7652], ["O", 0.7442, 0.3421, 0.8601], ["Ge", 0.8279, 0.983, 0.6301], ["Ge", 0.1991, 0.2493, 0.8319], ["O", 0.569, 0.5485, 0.9629], ["Ge", 0.5558, 0.5744, 0.9286], ["O", 0.5995, 0.6092, 0.7563], ["O", 0.9197, 0.0158, 0.8122], ["O", 0.8284, 0.1871, 0.9595], ["O", 0.5539, 0.798, 0.8719], ["Ge", 0.8537, 0.8743, 0.6937], ["Ge", 0.5744, 0.2022, 0.8543], ["O", 0.5144, 0.2346, 0.7143], ["O", 0.1612, 0.8442, 0.6153], ["O", 0.6047, 0.527, 0.6137], ["Ge", 0.483, 0.1266, 0.7427], ["Ge", 0.0443, 0.5244, 0.735], ["O", 0.695, 0.8598, 0.9653], ["O", 0.6604, 0.8496, 0.7836], ["O", 0.4892, 0.6916, 0.9253], ["Ge", 0.8667, 0.1408, 0.8102], ["O", 0.6838, 0.7893, 0.7086], ["Ge", 0.0237, 0.4975, 0.9018], ["O", 0.2036, 0.3671, 0.6147], ["Ge", 0.1893, 0.1292, 0.9452], ["Ge", 0.527, 0.9198, 0.8898], ["O", 0.8279, 0.1506, 0.6187], ["Ge", 0.9041, 0.4194, 0.8426], ["Ge", 0.7668, 0.2492, 0.6397], ["O", 0.149, 0.7727, 0.9529], ["O", 0.1025, 0.9858, 0.9682], ["Ge", 0.426, 0.2441, 0.7996], ["O", 0.3669, 0.8627, 0.9084], ["O", 0.6124, 0.6007, 0.8503], ["O", 0.4907, 0.4245, 0.8029], ["O", 0.9714, 0.4934, 0.9632], ["O", 0.8951, 0.3646, 0.6628], ["O", 0.4166, 0.7234, 0.7045], ["O", 0.323, 0.2534, 0.9662], ["Ge", 0.0845, 0.3109, 0.7724], ["O", 0.4927, 0.3405, 0.6625], ["O", 0.1369, 0.3732, 0.9637], ["Ge", 0.9681, 0.9536, 0.8413], ["O", 0.4335, 0.8965, 0.7967], ["O", 0.1477, 0.9506, 0.7387], ["O", 0.941, 0.5905, 0.9127], ["O", 0.6185, 0.1405, 0.764], ["O", 0.086, 0.1207, 0.8552], ["O", 0.0537, 0.5148, 0.615], ["Ge", 0.5162, 0.7553, 0.6352], ["Ge", 0.2698, 0.7388, 0.9337], ["N", 0.6957, 0.336, 0.6197], ["O", 0.4251, 0.6406, 0.8147], ["O", 0.3232, 0.3987, 0.8493], ["O", 0.0363, 0.7309, 0.7742], ["N", 0.2039, 0.524, 0.6651], ["O", 0.8615, 0.687, 0.9629], ["N", 0.6694, 0.8445, 0.6148], ["O", 0.8063, 0.9438, 0.6652], ["O", 0.8804, 0.8396, 0.7523], ["O", 0.6447, 0.1286, 0.6628], ["O", 0.3426, 0.0122, 0.6599], ["O", 0.1888, 0.5785, 0.9174], ["Ge", 0.4654, 0.52, 0.8293], ["O", 0.6914, 0.0579, 0.8173], ["Ge", 0.4526, 0.2458, 0.9079], ["Ge", 0.3547, 0.7814, 0.7313], ["Ge", 0.6382, 0.4383, 0.6401], ["O", 0.262, 0.1528, 0.8147], ["O", 0.5094, 0.0182, 0.6128], ["O", 0.5453, 0.0117, 0.9627], ["Ge", 0.5824, 0.6182, 0.7211], ["Ge", 0.4845, 0.0056, 0.648], ["O", 0.1617, 0.3325, 0.8046], ["Ge", 0.9913, 0.7705, 0.7401], ["O", 0.6985, 0.67, 0.9056], ["O", 0.158, 0.2322, 0.7521], ["O", 0.037, 0.5136, 0.8665]]}, "structure_after_r2scan": {"lattice_angstrom": [[9.567, 5.524, 0.0], [-9.567, 5.524, 0.0], [0.0, 0.0, 48.578]], "sites_fractional": [["Ga", 0.0068, 0.5004, 0.5781], ["Ga", 0.1695, 0.8336, 0.5785], ["Ga", 0.9971, 0.0009, 0.5765], ["Ga", 0.1706, 0.331, 0.5776], ["Ga", 0.3382, 0.6666, 0.575], ["Ga", 0.3287, 0.1591, 0.5788], ["Ga", 0.5071, 0.4938, 0.5798], ["Ga", 0.6648, 0.8317, 0.5766], ["Ga", 0.4985, 0.9999, 0.5767], ["Ga", 0.6656, 0.3282, 0.5808], ["Ga", 0.8332, 0.6655, 0.5724], ["Ga", 0.833, 0.1634, 0.5778], ["N", 0.1702, 0.6676, 0.5641], ["N", 0.3327, 0.9976, 0.5636], ["N", 0.1658, 0.1646, 0.564], ["N", 0.3417, 0.4988, 0.5645], ["N", 0.5009, 0.8335, 0.5634], ["N", 0.5001, 0.3265, 0.5656], ["N", 0.6659, 0.6642, 0.5639], ["N", 0.8294, 0.9986, 0.5634], ["N", 0.6696, 0.1677, 0.5649], ["N", 0.8356, 0.4979, 0.5659], ["N", 0.0002, 0.8333, 0.5645], ["N", 0.0002, 0.3298, 0.5649], ["Ga", 0.1672, 0.6674, 0.5242], ["Ga", 0.3333, 0.0001, 0.5242], ["Ga", 0.1673, 0.167, 0.5243], ["Ga", 0.3349, 0.4992, 0.5244], ["Ga", 0.5001, 0.8339, 0.5237], ["Ga", 0.4998, 0.3319, 0.5252], ["Ga", 0.6649, 0.666, 0.5236], ["Ga", 0.8327, 0.0004, 0.5238], ["Ga", 0.6673, 0.1673, 0.5247], ["Ga", 0.8333, 0.4978, 0.5244], ["Ga", 0.0015, 0.8346, 0.5238], ["Ga", 0.9999, 0.3323, 0.5246], ["N", 0.0, 0.5, 0.5109], ["N", 0.1667, 0.8333, 0.5109], ["N", 0.0, 0.0, 0.5109], ["N", 0.1667, 0.3333, 0.5109], ["N", 0.3333, 0.6667, 0.5109], ["N", 0.3333, 0.1667, 0.5109], ["N", 0.5, 0.5, 0.5109], ["N", 0.6667, 0.8333, 0.5109], ["N", 0.5, 0.0, 0.5109], ["N", 0.6667, 0.3333, 0.5109], ["N", 0.8333, 0.6667, 0.5109], ["N", 0.8333, 0.1667, 0.5109], ["Ga", 0.0, 0.5, 0.4707], ["Ga", 0.1667, 0.8333, 0.4707], ["Ga", 0.0, 0.0, 0.4707], ["Ga", 0.1667, 0.3333, 0.4707], ["Ga", 0.3333, 0.6667, 0.4707], ["Ga", 0.3333, 0.1667, 0.4707], ["Ga", 0.5, 0.5, 0.4707], ["Ga", 0.6667, 0.8333, 0.4707], ["Ga", 0.5, 0.0, 0.4707], ["Ga", 0.6667, 0.3333, 0.4707], ["Ga", 0.8333, 0.6667, 0.4707], ["Ga", 0.8333, 0.1667, 0.4707], ["N", 0.1667, 0.6667, 0.4575], ["N", 0.3333, 1.0, 0.4575], ["N", 0.1667, 0.1667, 0.4575], ["N", 0.3333, 0.5, 0.4575], ["N", 0.5, 0.8333, 0.4575], ["N", 0.5, 0.3333, 0.4575], ["N", 0.6667, 0.6667, 0.4575], ["N", 0.8333, 1.0, 0.4575], ["N", 0.6667, 0.1667, 0.4575], ["N", 0.8333, 0.5, 0.4575], ["N", 0.0, 0.8333, 0.4575], ["N", 1.0, 0.3333, 0.4575], ["Ga", 0.1667, 0.6667, 0.4172], ["Ga", 0.3333, 1.0, 0.4172], ["Ga", 0.1667, 0.1667, 0.4172], ["Ga", 0.3333, 0.5, 0.4172], ["Ga", 0.5, 0.8333, 0.4172], ["Ga", 0.5, 0.3333, 0.4172], ["Ga", 0.6667, 0.6667, 0.4172], ["Ga", 0.8333, 1.0, 0.4172], ["Ga", 0.6667, 0.1667, 0.4172], ["Ga", 0.8333, 0.5, 0.4172], ["Ga", 0.0, 0.8333, 0.4172], ["Ga", 1.0, 0.3333, 0.4172], ["N", 0.0, 0.5, 0.404], ["N", 0.1667, 0.8333, 0.404], ["N", 0.0, 0.0, 0.404], ["N", 0.1667, 0.3333, 0.404], ["N", 0.3333, 0.6667, 0.404], ["N", 0.3333, 0.1667, 0.404], ["N", 0.5, 0.5, 0.404], ["N", 0.6667, 0.8333, 0.404], ["N", 0.5, 0.0, 0.404], ["N", 0.6667, 0.3333, 0.404], ["N", 0.8333, 0.6667, 0.404], ["N", 0.8333, 0.1667, 0.404], ["Ga", 0.0, 0.5, 0.3637], ["Ga", 0.1667, 0.8333, 0.3637], ["Ga", 0.0, 0.0, 0.3637], ["Ga", 0.1667, 0.3333, 0.3637], ["Ga", 0.3333, 0.6667, 0.3637], ["Ga", 0.3333, 0.1667, 0.3637], ["Ga", 0.5, 0.5, 0.3637], ["Ga", 0.6667, 0.8333, 0.3637], ["Ga", 0.5, 0.0, 0.3637], ["Ga", 0.6667, 0.3333, 0.3637], ["Ga", 0.8333, 0.6667, 0.3637], ["Ga", 0.8333, 0.1667, 0.3637], ["N", 0.1667, 0.6667, 0.3505], ["N", 0.3333, 1.0, 0.3505], ["N", 0.1667, 0.1667, 0.3505], ["N", 0.3333, 0.5, 0.3505], ["N", 0.5, 0.8333, 0.3505], ["N", 0.5, 0.3333, 0.3505], ["N", 0.6667, 0.6667, 0.3505], ["N", 0.8333, 1.0, 0.3505], ["N", 0.6667, 0.1667, 0.3505], ["N", 0.8333, 0.5, 0.3505], ["N", 0.0, 0.8333, 0.3505], ["N", 1.0, 0.3333, 0.3505], ["H", 0.3333, 1.0, 0.3296], ["H", 0.1667, 0.1667, 0.3296], ["H", 0.3333, 0.5, 0.3296], ["H", 0.5, 0.8333, 0.3296], ["H", 0.6667, 0.6667, 0.3296], ["H", 0.6667, 0.1667, 0.3296], ["H", 0.8333, 0.5, 0.3296], ["H", 0.0, 0.8333, 0.3296], ["H", 1.0, 0.3333, 0.3296], ["Ga", 0.9947, 0.4973, 0.0008], ["Ga", 0.1593, 0.8374, 0.9969], ["Ga", 0.0076, 0.9977, 0.0004], ["Ga", 0.1626, 0.3352, 0.9996], ["Ga", 0.3337, 0.6733, 0.0003], ["Ga", 0.331, 0.1768, 0.9995], ["Ga", 0.5029, 0.5025, 0.9984], ["Ga", 0.6696, 0.8343, 0.002], ["Ga", 0.5008, 0.0008, 0.0008], ["Ga", 0.6652, 0.3338, 0.0012], ["Ga", 0.8287, 0.6651, 0.0007], ["Ga", 0.8312, 0.1672, 0.0005], ["N", 0.165, 0.6711, 0.0116], ["N", 0.3304, 0.0023, 0.0103], ["N", 0.1636, 0.1713, 0.0143], ["N", 0.3337, 0.504, 0.0111], ["N", 0.5005, 0.8353, 0.014], ["N", 0.4998, 0.3366, 0.0135], ["N", 0.6661, 0.6675, 0.0142], ["N", 0.8402, 0.0039, 0.0123], ["N", 0.6662, 0.1655, 0.0141], ["N", 0.8299, 0.4997, 0.0142], ["N", 0.9977, 0.8288, 0.0142], ["N", 0.9954, 0.333, 0.014], ["Ga", 0.1662, 0.6677, 0.0527], ["Ga", 0.332, 0.0, 0.0524], ["Ga", 0.166, 0.1675, 0.0536], ["Ga", 0.3338, 0.5003, 0.0525], ["Ga", 0.5001, 0.8335, 0.0539], ["Ga", 0.5, 0.3341, 0.0533], ["Ga", 0.6667, 0.6661, 0.0537], ["Ga", 0.8353, 0.0012, 0.0531], ["Ga", 0.6671, 0.1668, 0.0538], ["Ga", 0.8327, 0.5001, 0.0537], ["Ga", 0.9999, 0.8323, 0.0537], ["Ga", 0.9994, 0.3331, 0.0537], ["N", 0.0, 0.5, 0.0666], ["N", 0.1667, 0.8333, 0.0666], ["N", 0.0, 0.0, 0.0666], ["N", 0.1667, 0.3333, 0.0666], ["N", 0.3333, 0.6667, 0.0666], ["N", 0.3333, 0.1667, 0.0666], ["N", 0.5, 0.5, 0.0666], ["N", 0.6667, 0.8333, 0.0666], ["N", 0.5, 0.0, 0.0666], ["N", 0.6667, 0.3333, 0.0666], ["N", 0.8333, 0.6667, 0.0666], ["N", 0.8333, 0.1667, 0.0666], ["Ga", 0.0, 0.5, 0.1069], ["Ga", 0.1667, 0.8333, 0.1069], ["Ga", 0.0, 0.0, 0.1069], ["Ga", 0.1667, 0.3333, 0.1069], ["Ga", 0.3333, 0.6667, 0.1069], ["Ga", 0.3333, 0.1667, 0.1069], ["Ga", 0.5, 0.5, 0.1069], ["Ga", 0.6667, 0.8333, 0.1069], ["Ga", 0.5, 0.0, 0.1069], ["Ga", 0.6667, 0.3333, 0.1069], ["Ga", 0.8333, 0.6667, 0.1069], ["Ga", 0.8333, 0.1667, 0.1069], ["N", 0.1667, 0.6667, 0.1201], ["N", 0.3333, 1.0, 0.1201], ["N", 0.1667, 0.1667, 0.1201], ["N", 0.3333, 0.5, 0.1201], ["N", 0.5, 0.8333, 0.1201], ["N", 0.5, 0.3333, 0.1201], ["N", 0.6667, 0.6667, 0.1201], ["N", 0.8333, 1.0, 0.1201], ["N", 0.6667, 0.1667, 0.1201], ["N", 0.8333, 0.5, 0.1201], ["N", 0.0, 0.8333, 0.1201], ["N", 1.0, 0.3333, 0.1201], ["Ga", 0.1667, 0.6667, 0.1604], ["Ga", 0.3333, 1.0, 0.1604], ["Ga", 0.1667, 0.1667, 0.1604], ["Ga", 0.3333, 0.5, 0.1604], ["Ga", 0.5, 0.8333, 0.1604], ["Ga", 0.5, 0.3333, 0.1604], ["Ga", 0.6667, 0.6667, 0.1604], ["Ga", 0.8333, 1.0, 0.1604], ["Ga", 0.6667, 0.1667, 0.1604], ["Ga", 0.8333, 0.5, 0.1604], ["Ga", 0.0, 0.8333, 0.1604], ["Ga", 1.0, 0.3333, 0.1604], ["N", 0.0, 0.5, 0.1736], ["N", 0.1667, 0.8333, 0.1736], ["N", 0.0, 0.0, 0.1736], ["N", 0.1667, 0.3333, 0.1736], ["N", 0.3333, 0.6667, 0.1736], ["N", 0.3333, 0.1667, 0.1736], ["N", 0.5, 0.5, 0.1736], ["N", 0.6667, 0.8333, 0.1736], ["N", 0.5, 0.0, 0.1736], ["N", 0.6667, 0.3333, 0.1736], ["N", 0.8333, 0.6667, 0.1736], ["N", 0.8333, 0.1667, 0.1736], ["Ga", 0.0, 0.5, 0.2139], ["Ga", 0.1667, 0.8333, 0.2139], ["Ga", 0.0, 0.0, 0.2139], ["Ga", 0.1667, 0.3333, 0.2139], ["Ga", 0.3333, 0.6667, 0.2139], ["Ga", 0.3333, 0.1667, 0.2139], ["Ga", 0.5, 0.5, 0.2139], ["Ga", 0.6667, 0.8333, 0.2139], ["Ga", 0.5, 0.0, 0.2139], ["Ga", 0.6667, 0.3333, 0.2139], ["Ga", 0.8333, 0.6667, 0.2139], ["Ga", 0.8333, 0.1667, 0.2139], ["N", 0.1667, 0.6667, 0.227], ["N", 0.3333, 1.0, 0.227], ["N", 0.1667, 0.1667, 0.227], ["N", 0.3333, 0.5, 0.227], ["N", 0.5, 0.8333, 0.227], ["N", 0.5, 0.3333, 0.227], ["N", 0.6667, 0.6667, 0.227], ["N", 0.8333, 1.0, 0.227], ["N", 0.6667, 0.1667, 0.227], ["N", 0.8333, 0.5, 0.227], ["N", 0.0, 0.8333, 0.227], ["N", 1.0, 0.3333, 0.227], ["H", 0.3333, 1.0, 0.248], ["H", 0.1667, 0.1667, 0.248], ["H", 0.3333, 0.5, 0.248], ["H", 0.5, 0.8333, 0.248], ["H", 0.6667, 0.6667, 0.248], ["H", 0.6667, 0.1667, 0.248], ["H", 0.8333, 0.5, 0.248], ["H", 0.0, 0.8333, 0.248], ["H", 1.0, 0.3333, 0.248], ["O", 0.9125, 0.2561, 0.8328], ["Ge", 0.8053, 0.5635, 0.6972], ["Ge", 0.2094, 0.986, 0.636], ["O", 0.3504, 0.6553, 0.6143], ["Ge", 0.3515, 0.5652, 0.6835], ["Ge", 0.9502, 0.619, 0.9481], ["O", 0.483, 0.6071, 0.6582], ["N", 0.5012, 0.1608, 0.8173], ["O", 0.4701, 0.8374, 0.6583], ["Ge", 0.5476, 0.8325, 0.9451], ["Ge", 0.4452, 0.3313, 0.6988], ["O", 0.1492, 0.6806, 0.7297], ["O", 0.9327, 0.3079, 0.913], ["O", 0.0676, 0.4474, 0.7651], ["O", 0.5699, 0.1841, 0.9159], ["O", 0.3789, 0.6859, 0.7573], ["O", 0.0346, 0.2138, 0.667], ["O", 0.9694, 0.0097, 0.6131], ["O", 0.6551, 0.3084, 0.9642], ["Ge", 0.6478, 0.1697, 0.9467], ["Ge", 0.6422, 0.7082, 0.8741], ["O", 0.8766, 0.1666, 0.776], ["Ge", 0.1167, 0.0784, 0.7326], ["Ge", 0.0978, 0.1045, 0.6767], ["O", 0.0402, 0.1342, 0.9308], ["O", 0.9996, 0.8106, 0.8308], ["N", 0.389, 0.4634, 0.7086], ["O", 0.899, 0.5096, 0.8171], ["Ge", 0.5365, 0.0436, 0.7979], ["O", 0.6263, 0.4935, 0.7087], ["Ge", 0.9209, 0.6716, 0.8065], ["O", 0.3863, 0.9405, 0.7283], ["O", 0.6235, 0.9567, 0.9175], ["N", 0.8793, 0.5413, 0.7298], ["Ge", 0.9903, 0.2545, 0.9417], ["N", 0.9006, 0.7499, 0.7028], ["Ge", 0.7089, 0.7233, 0.7761], ["O", 0.8074, 0.8451, 0.8656], ["O", 0.4379, 0.3845, 0.9142], ["O", 0.3652, 0.7454, 0.9625], ["Ge", 0.0293, 0.3612, 0.6779], ["O", 0.3026, 0.1369, 0.6153], ["O", 0.44, 0.2217, 0.8719], ["O", 0.2696, 0.0897, 0.9177], ["Ge", 0.1882, 0.5017, 0.6275], ["O", 0.5163, 0.0136, 0.8647], ["O", 0.7525, 0.6507, 0.8034], ["Ge", 0.4475, 0.7392, 0.7903], ["O", 0.0235, 0.3778, 0.7132], ["O", 0.7639, 0.5257, 0.662], ["N", 0.0732, 0.9627, 0.6585], ["O", 0.9709, 0.029, 0.7083], ["O", 0.2356, 0.1764, 0.7037], ["O", 0.3619, 0.1555, 0.7654], ["O", 0.7195, 0.3141, 0.8595], ["Ge", 0.8212, 0.973, 0.6309], ["Ge", 0.1643, 0.2196, 0.8323], ["O", 0.5578, 0.531, 0.9628], ["Ge", 0.5351, 0.5526, 0.9288], ["O", 0.5725, 0.5842, 0.7578], ["O", 0.8891, 0.9851, 0.8122], ["O", 0.8189, 0.1756, 0.9596], ["O", 0.5238, 0.7716, 0.8717], ["Ge", 0.8261, 0.8581, 0.6959], ["Ge", 0.5481, 0.1778, 0.8537], ["O", 0.4997, 0.2241, 0.7158], ["O", 0.1591, 0.8374, 0.6153], ["O", 0.5805, 0.5109, 0.615], ["Ge", 0.457, 0.1065, 0.7429], ["Ge", 0.0194, 0.5038, 0.7353], ["O", 0.6792, 0.844, 0.9649], ["O", 0.6303, 0.8174, 0.7877], ["O", 0.4673, 0.6685, 0.9262], ["Ge", 0.8372, 0.1109, 0.8102], ["O", 0.6565, 0.775, 0.7108], ["Ge", 0.0048, 0.4813, 0.9018], ["O", 0.1935, 0.3585, 0.6146], ["Ge", 0.1782, 0.1145, 0.9448], ["Ge", 0.5043, 0.8979, 0.8895], ["O", 0.8193, 0.1422, 0.6189], ["Ge", 0.8804, 0.3904, 0.8425], ["Ge", 0.7565, 0.2406, 0.6395], ["O", 0.1353, 0.7611, 0.9524], ["O", 0.0892, 0.9751, 0.9683], ["Ge", 0.3914, 0.2154, 0.8], ["O", 0.3478, 0.8461, 0.9085], ["O", 0.5742, 0.5713, 0.8504], ["O", 0.4572, 0.3953, 0.8039], ["O", 0.9662, 0.486, 0.9637], ["O", 0.8875, 0.3563, 0.662], ["O", 0.3875, 0.7088, 0.7038], ["O", 0.3177, 0.2364, 0.965], ["Ge", 0.0554, 0.287, 0.7727], ["O", 0.4699, 0.3224, 0.6633], ["O", 0.1268, 0.3578, 0.9635], ["Ge", 0.9382, 0.9231, 0.8412], ["O", 0.4032, 0.868, 0.7974], ["O", 0.1184, 0.9286, 0.7411], ["O", 0.9222, 0.5735, 0.9132], ["O", 0.5889, 0.114, 0.7645], ["O", 0.053, 0.09, 0.8556], ["O", 0.0454, 0.5088, 0.6148], ["Ge", 0.5113, 0.7428, 0.6358], ["Ge", 0.2526, 0.7228, 0.9337], ["N", 0.679, 0.3233, 0.6198], ["O", 0.3815, 0.6051, 0.8142], ["O", 0.2871, 0.3679, 0.8502], ["O", 0.0056, 0.7034, 0.7748], ["N", 0.19, 0.5072, 0.6648], ["O", 0.8502, 0.6766, 0.9632], ["N", 0.6666, 0.8297, 0.6154], ["O", 0.7935, 0.93, 0.666], ["O", 0.8499, 0.8135, 0.7543], ["O", 0.6371, 0.1228, 0.6631], ["O", 0.3372, 0.9981, 0.6601], ["O", 0.1715, 0.5633, 0.9169], ["Ge", 0.4267, 0.4894, 0.8297], ["O", 0.6634, 0.0382, 0.8178], ["Ge", 0.4357, 0.2277, 0.9079], ["Ge", 0.33, 0.7637, 0.7315], ["Ge", 0.6146, 0.4194, 0.6406], ["O", 0.2267, 0.1231, 0.8148], ["O", 0.5091, 0.9967, 0.6133], ["O", 0.5373, 0.0052, 0.9628], ["Ge", 0.5583, 0.6007, 0.7227], ["Ge", 0.4799, 0.9932, 0.6483], ["O", 0.1344, 0.3068, 0.8047], ["Ge", 0.963, 0.7491, 0.741], ["O", 0.6732, 0.645, 0.905], ["O", 0.1346, 0.2167, 0.7519], ["O", 0.0118, 0.4887, 0.8665]]}, "definitions": "The barrier for holes is the channel's valence edge less the insulator's, and that for electrons is the insulator's conduction edge less the channel's. By our own rule, the glass's valence edge passes over one filled level for every 20 anions, which in oxides usually puts it 0.2 to 0.7 eV under the highest, and with nitrogen can put it further. Its conduction edge passes over up to as many empty levels that are spread over fewer than ten atoms.", "run_times": ["r²SCAN and HSE06 on the channel's crystal (4 atoms): 11 s on 16 vCPUs (Intel Xeon).", "melt, quench and vibrations of the glass with PET-MAD, 6 runs (116 atoms): 1,190 to 2,680 s each on 4 vCPUs (AMD EPYC, Intel Xeon).", "r²SCAN relaxation of the glass in the DFT code, 6 runs (116 atoms): 173 to 667 s each on 16 vCPUs (AMD EPYC).", "levels of the glass in the DFT code, once with HSE06 and twice with dielectric-dependent PBE0, 6 runs (116 atoms): 464 to 934 s each on 16 vCPUs (AMD EPYC).", "melt and quench of the insulator on the channel with PET-MAD, 10 runs (299 atoms): 878 to 6,453 s each on 16 vCPUs (AMD EPYC, Intel Xeon).", "r²SCAN relaxation of the stack in the DFT code, 10 runs (389 atoms): 375 to 1,985 s each on 16 vCPUs (AMD EPYC, Intel Xeon)."]}